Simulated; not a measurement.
{"formula": "Sc5AgAu4", "space_group": "P4/mmm", "property": "electric field gradients and quadrupole couplings", "method": {"name": "r²SCAN", "program": "dft", "known_error": "These runs use's own PAW data, which differ from the ground state's."}, "notes": ["The gradients are for atoms at rest. Vzz is the tensor's principal value of largest size. A coupling is the size of eQVzz/h, for the isotope's tabulated quadrupole moment Q (Stone, IAEA, INDC(NDS)-0833, 2021). A site's number counts its element's sites in the structure's order.", "Spin–orbit coupling is left out, which can move the gradients at and beside Au. In our tests it moved some heavy elements' by next to nothing, and Bi's in Bi₂Se₃ by over half."], "caution": "Some of these results are doubtful; see the notes after them.", "values": {"sites": {"Sc1": {"Vzz_1e21_V_per_m2": -0.08, "asymmetry": 0.0, "isotope": "45Sc", "quadrupole_coupling_size_MHz": 0.416, "highest_NQR_line_MHz": 0.089}, "Sc2": {"Vzz_1e21_V_per_m2": 0.16, "asymmetry": 0.0, "isotope": "45Sc", "quadrupole_coupling_size_MHz": 0.837, "highest_NQR_line_MHz": 0.179}, "Sc3": {"Vzz_1e21_V_per_m2": -0.15, "asymmetry": 0.0, "isotope": "45Sc", "quadrupole_coupling_size_MHz": 0.774, "highest_NQR_line_MHz": 0.166}, "Ag": {"Vzz_1e21_V_per_m2": 2.17, "asymmetry": 0.0}, "Au1": {"Vzz_1e21_V_per_m2": 0.01}, "Au2": {"Vzz_1e21_V_per_m2": -3.23, "asymmetry": 0.0, "Vzz_axis": "along c", "isotope": "197Au", "quadrupole_coupling_size_MHz": 42.7, "highest_NQR_line_MHz": 21.4}}}, "structure": {"cell": {"a": 3.391, "c": 16.943}, "sites": [["Sc", "1a", 0, 0, 0], ["Sc", "2g", 0, 0, 0.199], ["Sc", "2g", 0, 0, 0.3973], ["Ag", "1d", 0.5, 0.5, 0.5], ["Au", "2h", 0.5, 0.5, 0.1005], ["Au", "2h", 0.5, 0.5, 0.3]], "relaxed_in": "r²SCAN", "starting_structure": "a calculated one from the Alexandria database"}, "ground_state": {"method": "r²SCAN", "program": "dft", "energy_above_hull_meV_per_atom": 11, "magnetic_order": "none"}, "notes_on_the_results": {"notes": ["At Au1, a coarser mesh of k-points changes the gradient by 560%.", "By Löwdin's projections in the DFT code, Au1's d orbitals hold 9.60 electrons, and dxy + dx²−y² − (dxz + dyz)/2 − dz² is 0.00, with z along the axis of Vzz; Au2's d orbitals hold 9.60 electrons, and dxy + dx²−y² − (dxz + dyz)/2 − dz² is 0.00, with z along the axis of Vzz. These counts move charge from anions to cations, so they compare only between sites with like neighbours, and to about 0.03 electron. A positive imbalance makes Vzz more positive, but uneven p orbitals, which aren't counted, often outweigh it.", "The gradient at Au1 and Au2 is less sure than the known error says. Those of linear gold(I) were 11 to 38% too small, and those of square-planar gold(III) up to 1.9 mm/s off, most of all where the measured one is near zero.", "At Sc1, Sc2, Sc3 and Ag, a coarser mesh of k-points may change the gradient by up to a quarter, or by 0.04 × 10²¹ V/m² where it is small.", "At Au1 the asymmetry comes out as 0.00, with Vzz along c, and 197Au's coupling and highest NQR line as 0.088 and 0.044 MHz. Only Vzz is given as a value, and it shows only that the gradient is near zero, since in a metal so small a one may be mostly the k-mesh's noise."]}, "run_times": {"this_property": ["r²SCAN single point with electric field gradients (10 atoms, 2,028 k-points): 90 s on 4 vCPUs (Intel Xeon).", "r²SCAN single point with electric field gradients on a coarser k-mesh as a check (10 atoms, 1,014 k-points): 45 s on 4 vCPUs (Intel Xeon).", "r²SCAN single point (10 atoms, 484 k-points): 27 s on 4 vCPUs (AMD EPYC).", "Together these used 11 vCPU-minutes."]}}